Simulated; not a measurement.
{"formula": "Y2NiCu3Ga4", "space_group": "P-4m2", "property": "optical response and colour of a metal", "method": {"name": "r²SCAN", "program": "dft", "known_error": "In our tests on 21 metals, its reflectance near 633 nm missed the measured one by 4 percentage points in the median, but by 19 to 28 in copper, TiN and AuAl₂, and in an earlier test by 38 in VN."}, "notes": ["The spectrum is that of independent particles, without local fields or spin–orbit coupling. The free electrons' damping isn't calculated, but taken as 0.1 eV. The transitions between bands are smeared by 0.1 eV, and their lifetimes, which would smooth peaks and dips, are left out.", "A reflectance is a flat surface's at normal incidence, and the colour is that of its mirror reflection in daylight. They and ε are means over polarisations. The film is free-standing and has that mean ε, and the sunlight is AM1.5G. The sphere is far smaller than the wavelength, and a value for a range is a mean over photon energy.", "r²SCAN puts the filled d bands of Cu too high, so any transitions from them begin too low, in a true metal by some tenths of an eV.", "The lowest plasmon is taken as the first energy at which ε₁ rises through zero with an ε₂ under 2, or under 5 if that zero is sharp. The strongest peak of energy loss can lie far higher. Over 8 eV ε₁ often grazes zero, so the plasmon can be many eV wide, and another zero could have counted. Its energy hasn't been tested against measurement."], "values": {"unscreened_plasma_energy_of_free_electrons_eV": 5.27, "least_unscreened_plasma_energy_over_polarisations_eV": 4.24, "polarisation_of_plasmon_and_onset": "across c", "lowest_plasmon_eV": 13.98, "interband_onset_eV": null, "reflectance_percent": {"450 nm": 47, "550 nm": 50, "633 nm": 64, "650 nm": 67}, "permittivity_at_633_nm": {"ε1": -8.4, "ε2": 10}, "interband_ε2": {"0.5 eV": 78, "0.75 eV": 42, "1 eV": 28, "1.25 eV": 19, "1.5 eV": 20, "2 eV": 9.7, "3 eV": 8.4, "5 eV": 8.2}, "plasmonic_quality_−ε1/ε2_at_633_nm": 0.82, "colour_CIELAB": {"L*": 78, "a*": 5, "b*": 7, "C*": 9}, "sunlight_absorbed_by_an_opaque_piece_percent": 34, "daylight_through_a_10_nm_film_percent": 38, "width_of_hyperbolic_range_eV": 0.0, "absorption_of_a_small_sphere_in_water_um2_per_um3": {"400 to 700 nm": 25, "700 to 1350 nm": 4.7}, "mean_interband_ε2_from_800_to_2500_nm": 33}, "structure": {"cell": {"a": 4.075, "c": 9.992}, "sites": [["Y", "2g", 0, 0.5, 0.2448], ["Ni", "1a", 0, 0, 0], ["Cu", "1b", 0.5, 0.5, 0], ["Cu", "2g", 0, 0.5, 0.6369], ["Ga", "1c", 0.5, 0.5, 0.5], ["Ga", "1d", 0, 0, 0.5], ["Ga", "2g", 0, 0.5, 0.8752]], "relaxed_in": "r²SCAN", "starting_structure": "a calculated one from the Alexandria database"}, "ground_state": {"method": "r²SCAN", "program": "dft", "energy_above_hull_meV_per_atom": 25, "magnetic_order": "none"}, "notes_on_the_results": {"notes": ["The free electrons' plasma energy is 5.27 eV (5.7 across c and 4.2 along c). The plasmon is given for light polarised across c, where the crystal conducts best. That polarisation's ε₁ first rises through zero at 3.42 eV, but with an ε₂ of 7.8 that is too damped to count as a plasmon. The lowest zero that is sharp, or has little loss, is the plasmon at 13.98 eV.", "Up to 8 eV, the mean ε₂ of the transitions between bands has a local peak of 10 at 4.2 eV. For light polarised across c, the ε₂ of the transitions between bands is already over 1 at 0.3 eV, the lowest energy that is looked at, so no onset is given. A clear window, in which it stays under 1 just above the plasmon, is looked for only where the plasmon lies under 5 eV.", "At 633 nm, depending on the polarisation, it reflects 66% across c and 59% along c, a contrast of 7 points.", "The absorption of a small sphere of it in water has no strong, clear peak between 0.5 and 5 eV, but rises to 62 μm² per μm³ by 5 eV. The sphere's plasmon needs ε₁ near −3.5 and a small ε₂.", "From 2.58 eV to 3.42 eV, ε₁ is negative for one polarisation and positive for another, and that is the widest of several such stretches. But to count as hyperbolic it has to be larger in size than ε₂ in both, and no such range is 0.05 eV wide. Within that stretch it comes nearest at 2.91 eV, where ε is −2.8 + 8.3i across c and 2.8 + 8.2i along c."]}, "run_times": {"this_property": ["r²SCAN single point with independent-particle optics (10 atoms, 384 k-points, 192-point k-mesh for the optics, 143 bands, k·p interpolation between the k-points): 1.7 min on 4 vCPUs (AMD EPYC)."]}}